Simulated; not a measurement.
{"formula": "Sr2YCu2AlO7", "space_group": "Ima2", "property": "relaxed structure and formation energy", "method": {"name": "r²SCAN+U (U = 3 eV on Cu)", "program": "dft", "known_error": "On oxides, oxysalts and halides of mono- and divalent Cu in our tests, each left out of the fit of its elements' energies, it missed measured formation enthalpies by 0.02 eV per atom on average. Its competing phases and elements may have used one too. Put on one zero, their energies agreed within 0.13 meV per atom in nine of ten, but about one magnetic run in fifty ended in another state."}, "notes": ["A learned potential took the relaxation's first steps, and DFT finished it. No distortion of lower symmetry was looked for, except any that an order of spins or orbitals brings, so the crystal may be unstable against one.", "The hull is built from a list of measured and predicted phases of these elements, in the same method. Most of those were relaxed by a learned potential and then loosely by DFT, which in a few left the potential's cell as it was.", "The energies of the metals with a U, and of O₂, F₂ and Cl₂, each have a shift that is fitted to measured formation enthalpies.", "A label such as O1 counts that element's sites, in the structure's order.", "Our list of phases has no other structure of this formula, so none was compared.", "The relaxed crystal is itself among the listed phases, one from the Materials Project.", "In our tests on ten oxides and oxychlorides of divalent Cu, the gap in r²SCAN with a U missed measured ones by 0.4 eV on average, and was from 1.0 too narrow to 0.4 too wide.", "r²SCAN+U can choose the wrong magnetic order, or give one to a crystal that really has none."], "caution": "Some of these results are doubtful; see the notes after them.", "structure": {"cell": {"a": 22.457, "b": 5.501, "c": 5.376}, "sites": [["Sr", "8c", 0.1527, 0.0174, 0], ["Y", "4a", 0, 0, 0.0026], ["Cu", "8c", 0.0745, -0.0005, 0.5037], ["Al", "4b", 0.25, 0.5743, 0.9675], ["O", "4b", 0.25, 0.6495, 0.6431], ["O", "8c", 0.0625, 0.2432, 0.2474], ["O", "8c", 0.066, 0.7436, 0.2603], ["O", "8c", 0.1799, 0.0524, 0.5245]], "relaxed_in": "r²SCAN+U (U = 3 eV on Cu)", "before_relaxation": {"source": "a calculated one from the Materials Project", "space_group": "Ima2", "cell": {"a": 22.781, "b": 5.544, "c": 5.427}, "sites": [["Sr", "8c", 0.1542, 0.0145, 0], ["Y", "4a", 0, 0, 0.0016], ["Cu", "8c", 0.0729, 0.0001, 0.5042], ["Al", "4b", 0.25, 0.5676, 0.9827], ["O", "4b", 0.25, 0.6584, 0.6633], ["O", "8c", 0.0606, 0.2452, 0.2499], ["O", "8c", 0.0683, 0.746, 0.2584], ["O", "8c", 0.1812, 0.0628, 0.5421]]}}, "values": {"formation_energy_eV_per_atom": -2.656, "energy_above_hull_meV_per_atom": 6, "band_gap_eV": 1.21, "gap_is_direct": false, "least_direct_gap_eV": 1.88, "density_g_per_cm3": 5.3, "volume_Å3_per_atom": 12.77, "magnetic_order": "antiferromagnetic", "kind_of_order_is_decided_in_this_method": true, "net_moment_μB_per_formula_unit": 0.0, "dimensions_of_bonding": 3, "is_polar": true, "nearest_neighbours_Å": {"Al–O": 1.75, "Cu–O": 1.93, "Y–O": 2.34, "Sr–O": 2.45}, "neighbours": {"Sr": "9 O at 2.45 to 3.20 Å and 3 Cu (1 at 3.19, 1 at 3.20 and 1 at 3.23 Å) [1 more O at 3.54 Å]", "Y": "8 O at 2.34 to 2.47 Å [YO₈ cube]", "Cu": "5 O (4 at 1.93 to 1.95 and 1 at 2.39 Å) [CuO₅ square pyramid]", "Al": "4 O (2 at 1.75 and 2 at 1.79 Å) [AlO₄ tetrahedron, angles 104 to 128°]", "O1": "2 Al at 1.79 Å (135° apart) and 2 Sr at 2.49 Å", "O2 and O3": "2 Cu at 1.93 to 1.95 Å (164 to 168° apart), 2 Y at 2.34 to 2.47 Å and 2 Sr at 2.72 to 2.83 Å", "O4": "1 Al at 1.75 Å, 1 Cu at 2.39 Å and 4 Sr at 2.45 to 3.20 Å"}, "shortest_distances_of_other_pairs_Å": {"Y–Cu": 3.16, "Sr–Al": 3.28, "Al–Al": 3.31, "Cu–Cu": 3.34, "Sr–Y": 3.43, "Sr–Sr": 3.71, "Y–Y": 3.85, "Cu–Al": 3.97}, "lowest_mixture_of_other_formulas": [{"formula": "SrCuO2", "space_group": "Cmcm", "share_of_atoms": 0.385, "formation_energy_eV_per_atom": -1.993, "structure_is_from": "the Materials Project"}, {"formula": "Sr3Al4O9", "space_group": "P-1", "share_of_atoms": 0.308, "formation_energy_eV_per_atom": -3.38, "structure_is_by_analogy": true}, {"formula": "Y2O3", "space_group": "Ia-3", "share_of_atoms": 0.192, "formation_energy_eV_per_atom": -3.96, "structure_is_from": "the Materials Project"}, {"formula": "CuO", "space_group": "C2/c", "share_of_atoms": 0.115, "formation_energy_eV_per_atom": -0.813, "structure_is_from": "the Materials Project"}], "energy_above_that_mixture_meV_per_atom": 6}, "notes_on_the_results": {"notes": ["Through its 9 O, Sr shares faces with 4 Sr, 1 Y and 4 Cu, edges with 2 Al, and corners with 5 Sr, 4 Y and 2 Al. Through its 8 O, Y shares faces with 2 Sr, edges with 4 Y and 8 Cu, and corners with 8 Sr. Through its 5 O, Cu shares faces with 4 Sr, edges with 4 Y, and corners with 4 Cu (Cu–O–Cu 164 to 168°) and 1 Al. Through its 4 O, Al shares edges with 4 Sr, and corners with 4 Sr, 2 Cu and 2 Al (Al–O–Al 135°).", "The formation energy is relative to fcc Sr (ferromagnetic in r²SCAN, unlike the real metal; the moments lower that metal by about 8 meV per Sr atom), hcp Y (ferromagnetic in r²SCAN, unlike the real metal; the moments lower that metal by about 40 meV per Y atom), Cu's fitted energy, fcc Al and O₂'s fitted energy.", "Occupations of the d shells' natural orbitals, out of 1 for each spin, with U = 3 eV on Cu: Cu, majority 1.00 × 3, 0.98, 0.97 and minority 1.00 × 3, 0.97, 0.42.", "The electrons with a U may settle in several states, and this is the lowest that a search found in this cell.", "The band gap is indirect, from the zone-boundary point k = (0.5, 0.5, 0) to the zone-boundary point k = (0, 0.5, 0.5). The least direct gap lies at the zone-boundary point k = (0, 0.5, 0.5). Here k is in the reciprocal axes of the conventional cell."]}, "run_times": {"relaxation_and_ground_state": ["The learned potential PET-MAD, first guess at the structure, which DFT may not use (26 atoms): 16 s on 4 vCPUs (AMD EPYC).", "r²SCAN+U single point, 5 runs (26 atoms): from 37 s (72 k-points, light settings) to 73 s (25 k-points, spin-polarised) on 4 vCPUs (AMD EPYC), summing to 4.3 min.", "r²SCAN+U single point, 15 runs (spin-polarised): from 22 s (26 atoms, 72 k-points, light settings) to 90 s (52 atoms, 36 k-points, light settings) on 16 vCPUs (AMD EPYC), summing to 14 min.", "r²SCAN+U search for the lowest filling of the orbitals, 2 runs (26 atoms, 9 k-points, spin-polarised, light settings): 30 s to 3.9 min each on 4 vCPUs (AMD EPYC).", "r²SCAN+U relaxation, 2 runs (26 atoms, spin-polarised, 7 steps): 39 s (25 k-points) and 4.6 min (147 k-points) on 16 vCPUs (AMD EPYC).", "r²SCAN+U single point with band energies, 3 runs (26 atoms, 147 k-points, spin-polarised): from 56 s (bands at 8 k-points) to 97 s (bands at 83 k-points) on 16 vCPUs (AMD EPYC), summing to 3.9 min.", "Together these used 6.8 vCPU-hours."]}}